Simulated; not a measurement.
{"material": "amorphous Ta₅₁Hf₄₉ oxide", "family": "amorphous high-κ oxides", "design": {"base": "Hf", "second": "Ta", "second_percent": 51, "third": null, "third_percent": 0, "fourth": null, "fourth_percent": 0, "nitrogen": 0}, "nominal_atomic_percent": {"Hf": 15.05, "O": 69.28, "Ta": 15.67}, "method": "One cell of this glass, which learned potentials quenched from the melt and DFT then relaxed. One cell's values scatter about the glass's. Springs kept the hot anions from pairing. So fast a quench leaves more disorder than a real glass has, and the composition may really crystallise or unmix. VASP then calculated the cells in r²SCAN+rVV10 at one k-point, without spin. A cell counts as relaxed if no force is over 0.15 eV/Å. A learned potential proposes how the ions follow a strain or a field, and directions in which it slides are pinned. That can leave one cell's modulus a fifth too high. The moduli are Voigt's averages, an upper bound. Neighbours are counted within 1.32 times the cation's usual distance to its three nearest anions, and their means are over the cations. The mean bond length averages each kind of bond's median. The formation energy is from the elements' crystals and molecules, whose runs had their own cutoff and k-meshes, with no correction. The electrons' responses are plain r²SCAN's. The spectrum is of independent electrons on a finer mesh, with the empty bands raised by HSE06's shift. Tauc's line is fitted where α is 30,000 to 200,000 per cm, and no gap is given where it ends well below the cells' lowest transitions. The index is at 633 nm, from ε∞ in a finite field, with that spectrum's dispersion.", "check_against_measurements": {"summary": "Against measurements on dense films and bulk glasses of oxides and oxynitrides, this method's mean error, and its root-mean-square error in a change, were: density 1% low and 5% (45 cases); Young's modulus 18% low and 21% (29 cases); index 1% high and 3% (34 cases); dielectric constant κ 3% low and 37% (76 cases); Tauc gap 13% low and 23% (31 cases, and 1 with no value). Over amorphous materials of all sorts, they were 1% high and 2% for 50 bond lengths, and 1% high and 13% for 53 coordination numbers. No formation energy or thermal conductivity was compared.", "properties": {"density": {"bar": "met", "least_change_taken_as_resolved": "12%"}, "Young's modulus": {"bar": "missed, with an error in a change of 21% (23% among films), against a bar of 11% and 64% for predicting no change", "least_change_taken_as_resolved": "26%"}, "refractive index": {"bar": "missed, with an error in a change of 4.1% among films, against a bar of 3.5% and 19% for predicting no change", "least_change_taken_as_resolved": "7%"}, "dielectric constant κ": {"bar": "missed, with an error in a change of 37% (45% among films), against a bar of 15% and 90% for predicting no change", "least_change_taken_as_resolved": "57%"}, "Tauc gap": {"bar": "missed, with an error in a change of 23%, against a bar of 9% and 39% for predicting no change", "least_change_taken_as_resolved": "26%"}, "mean bond length": {"bar": "missed, with an error in a change of 2.7% among films, against a bar of 2% and 22% for predicting no change", "least_change_taken_as_resolved": "4%"}, "mean coordination number": {"bar": "missed, with an error in a change of 13% (15% among films), against a bar of 10% and 69% for predicting no change", "least_change_taken_as_resolved": "17%"}}}, "atoms_in_the_cell": {"Hf": 16, "O": 72, "Ta": 16}, "density_g_per_cm3": 8.836, "youngs_modulus_gpa": 125.898, "mean_coordination": 6.344, "mean_bond_length_angstrom": 2.063, "formation_energy_ev_per_atom": -3.358, "static_dielectric_constant": 19.74, "refractive_index": 2.143, "tauc_gap_ev": 4.714, "bulk_modulus_gpa": 112.603, "shear_modulus_gpa": 47.919, "electronic_dielectric_constant": 4.425, "hse06_gap_between_levels_at_gamma_ev": 4.674, "failures": [], "structure_from_the_learned_potential": {"cubic_cell_side_angstrom": 10.944, "positions_angstrom": {"Hf": [[2.673, 1.089, 4.703], [9.991, 8.738, 3.082], [9.157, 10.363, 9.431], [6.634, 7.86, 7.293], [7.843, 10.7, 5.586], [6.67, 1.377, 8.595], [0.354, 6.833, 5.594], [6.882, 8.617, 2.704], [2.574, 9.681, 1.56], [0.785, 9.966, 6.425], [7.796, 1.259, 0.882], [3.725, 8.301, 4.582], [10.246, 4.885, 2.946], [5.234, 0.449, 2.92], [7.791, 2.67, 3.929], [4.399, 10.289, 7.316]], "O": [[3.835, 8.616, 0.228], [8.592, 1.751, 5.572], [5.582, 8.881, 8.935], [6.638, 0.895, 4.359], [9.165, 2.923, 1.063], [1.419, 8.269, 0.413], [9.978, 10.8, 5.777], [0.122, 8.189, 7.261], [7.249, 5.039, 10.404], [2.478, 6.724, 5.362], [2.44, 9.824, 7.936], [3.197, 4.822, 10.568], [9.34, 8.442, 1.163], [8.319, 8.684, 8.563], [5.929, 6.947, 3.525], [2.932, 8.185, 2.789], [2.522, 9.72, 5.304], [8.541, 0.708, 8.147], [5.116, 2.815, 9.896], [8.216, 6.39, 7.584], [10.608, 3.25, 6.578], [0.167, 8.621, 4.774], [2.145, 10.698, 10.582], [9.552, 5.433, 1.067], [7.723, 4.201, 5.727], [8.814, 3.946, 8.491], [6.392, 10.801, 7.105], [9.571, 0.29, 0.325], [0.537, 1.129, 3.731], [4.232, 2.125, 3.722], [3.9, 4.421, 6.081], [5.294, 9.483, 3.698], [0.093, 10.492, 8.548], [8.102, 4.619, 3.086], [3.995, 0.795, 6.105], [1.949, 3.001, 4.845], [8.365, 7.299, 3.31], [4.842, 8.518, 6.39], [4.439, 0.022, 0.802], [10.732, 5.819, 7.344], [9.885, 3.165, 4.038], [1.193, 1.001, 6.229], [2.294, 2.434, 9.831], [10.917, 6.932, 2.518], [10.523, 8.479, 9.835], [3.466, 4.857, 3.122], [1.204, 5.889, 0.182], [6.276, 6.21, 5.972], [10.893, 3.803, 10.165], [0.731, 5.193, 4.488], [5.947, 4.117, 4.164], [6.476, 8.225, 0.735], [6.381, 2.26, 2.148], [4.699, 0.452, 9.113], [3.678, 2.62, 1.185], [5.592, 5.019, 8.211], [2.252, 7.529, 9.058], [0.966, 1.887, 0.991], [3.146, 0.016, 3.021], [9.692, 6.162, 9.864], [8.878, 1.22, 2.72], [7.106, 10.823, 10.204], [4.757, 6.582, 10.134], [5.424, 4.719, 1.201], [0.874, 4.126, 1.99], [7.701, 2.418, 10.141], [7.657, 8.701, 5.937], [6.132, 2.633, 7.14], [0.423, 10.105, 2.111], [8.374, 9.749, 3.697], [9.391, 5.972, 5.126], [6.714, 10.559, 1.73]], "Ta": [[10.542, 1.785, 5.345], [10.677, 0.962, 1.925], [9.695, 7.292, 8.373], [10.522, 7.082, 0.552], [2.892, 6.854, 10.623], [1.408, 9.397, 9.477], [1.495, 3.788, 0.229], [7.382, 5.94, 4.283], [3.75, 1.579, 10.502], [5.4, 4.82, 10.186], [2.584, 4.726, 4.733], [5.735, 4.33, 6.497], [9.303, 4.557, 6.857], [8.946, 4.088, 10.508], [4.848, 3.602, 2.556], [5.603, 9.51, 10.714]]}}, "structure_relaxed_by_dft": {"cubic_cell_side_angstrom": 10.906, "positions_angstrom": {"Hf": [[2.649, 1.092, 4.68], [9.991, 8.758, 3.058], [9.109, 10.313, 9.416], [6.601, 7.806, 7.279], [7.821, 10.657, 5.563], [6.644, 1.372, 8.581], [0.357, 6.802, 5.592], [6.882, 8.569, 2.665], [2.5, 9.678, 1.565], [0.785, 9.927, 6.409], [7.752, 1.222, 0.912], [3.712, 8.257, 4.544], [10.216, 4.847, 2.939], [5.212, 0.43, 2.921], [7.737, 2.655, 3.943], [4.378, 10.258, 7.256]], "O": [[3.804, 8.615, 0.249], [8.552, 1.745, 5.576], [5.537, 8.857, 8.878], [6.587, 0.896, 4.365], [9.305, 2.802, 1.071], [1.386, 8.26, 0.399], [9.939, 10.752, 5.764], [0.106, 8.166, 7.249], [7.263, 5.0, 10.384], [2.473, 6.693, 5.347], [2.438, 9.781, 7.895], [3.204, 4.828, 10.493], [9.258, 8.399, 1.161], [8.26, 8.637, 8.556], [5.901, 6.917, 3.48], [2.886, 8.152, 2.757], [2.527, 9.688, 5.286], [8.518, 0.716, 8.139], [5.147, 2.799, 9.875], [8.188, 6.339, 7.55], [10.586, 3.238, 6.573], [0.171, 8.587, 4.765], [2.166, 10.679, 10.528], [9.513, 5.379, 1.07], [7.69, 4.191, 5.696], [8.802, 3.92, 8.482], [6.371, 10.789, 7.078], [9.53, 0.251, 0.346], [0.512, 1.127, 3.698], [4.174, 2.118, 3.66], [3.856, 4.374, 6.082], [5.283, 9.428, 3.672], [0.082, 10.453, 8.516], [8.059, 4.59, 3.063], [3.998, 0.822, 6.056], [1.879, 2.985, 4.821], [8.356, 7.278, 3.319], [4.839, 8.49, 6.336], [4.454, 0.071, 0.792], [10.699, 5.793, 7.336], [9.835, 3.157, 4.038], [1.195, 0.986, 6.214], [2.296, 2.458, 9.729], [10.864, 6.918, 2.517], [10.471, 8.448, 9.808], [3.456, 4.862, 3.115], [1.22, 5.872, 0.248], [6.245, 6.189, 5.93], [10.899, 3.797, 10.129], [0.724, 5.191, 4.453], [5.898, 4.08, 4.169], [6.475, 8.194, 0.688], [6.343, 2.256, 2.135], [4.672, 0.455, 9.054], [3.602, 2.678, 1.14], [5.575, 5.052, 8.178], [2.244, 7.496, 9.03], [1.025, 1.876, 0.949], [3.135, 10.899, 3.022], [9.679, 6.114, 9.837], [8.794, 1.217, 2.743], [7.073, 10.791, 10.179], [4.768, 6.594, 10.135], [5.407, 4.723, 1.195], [0.895, 4.089, 2.007], [7.721, 2.401, 10.153], [7.634, 8.662, 5.939], [6.131, 2.645, 7.138], [0.403, 10.113, 2.082], [8.349, 9.717, 3.688], [9.37, 5.935, 5.115], [6.695, 10.502, 1.739]], "Ta": [[10.506, 1.779, 5.339], [10.605, 1.073, 1.886], [9.653, 7.26, 8.356], [10.469, 7.049, 0.56], [2.886, 6.846, 10.61], [1.398, 9.362, 9.44], [1.552, 3.779, 0.235], [7.365, 5.921, 4.256], [3.721, 1.579, 10.436], [5.412, 4.825, 10.143], [2.56, 4.7, 4.717], [5.698, 4.318, 6.462], [9.266, 4.537, 6.83], [8.965, 4.025, 10.475], [4.824, 3.597, 2.537], [5.559, 9.474, 10.663]]}}, "run_times": ["melt and quench on the learned potential PET-MAD-S 1.6 (with VASP's single points, to correct its pressure), 4 runs (101 atoms): 5,577 to 7,570 s each on 4 vCPUs (AMD EPYC, Intel Xeon).", "r²SCAN+rVV10 relaxation in VASP, 6 runs (101 to 104 atoms): 450 to 1,852 s each on 16 vCPUs (AMD EPYC, Intel Xeon).", "r²SCAN response to a field in VASP, 4 runs (101 to 104 atoms): 1,215 to 2,492 s each on 16 vCPUs (AMD EPYC, Intel Xeon).", "r²SCAN+rVV10 force constants in VASP, 4 runs (101 to 104 atoms): 566 to 776 s each on 16 vCPUs (AMD EPYC).", "r²SCAN+rVV10 elastic constants in VASP, 6 runs (101 to 104 atoms): 996 to 1,447 s each on 16 vCPUs (AMD EPYC, Intel Xeon).", "HSE06 levels in VASP, 4 runs (101 to 104 atoms): 180 to 240 s each on 16 vCPUs (Intel Xeon).", "r²SCAN optical spectrum in VASP, 4 runs (101 to 104 atoms): 741 to 923 s each on 16 vCPUs (AMD EPYC, Intel Xeon).", "melt and quench on the learned potential PET-MAD-S 1.6, 2 runs (104 atoms): 3,476 to 3,808 s each on 4 vCPUs (Intel Xeon)."]}